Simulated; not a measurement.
{"formula": "BaTiNiAs2", "space_group": "I-4m2", "property": "spin–orbit splittings at the band edges", "method": {"name": "r²SCAN with spin–orbit coupling", "program": "dft", "known_error": "In our tests on 11 semiconductors with no atom heavier than tellurium, r²SCAN's split-off energies were typically 5% under the measured ones (in Carrier and Wei, arXiv:cond-mat/0403409), while its gaps are usually too narrow, and its spin splittings have had only one test against measurement (Sakano et al., arXiv:1205.3005)."}, "notes": ["The bands, and so the gap, were made self-consistent with spin–orbit coupling, with no atom moved.", "Coordinates of k are in the reciprocal axes of the conventional cell."], "caution": "Some of these results are doubtful; see the notes after them.", "structure": {"cell": {"a": 4.02, "c": 13.472}, "sites": [["Ba", "2a", 0, 0, 0], ["Ti", "2c", 0, 0.5, 0.25], ["Ni", "2d", 0, 0.5, 0.75], ["As", "4e", 0, 0, 0.3561]], "relaxed_in": "r²SCAN", "starting_structure": "a calculated one from the Alexandria database"}, "values": {"r²SCAN_gap_without_the_coupling_eV": 0.09, "r²SCAN_gap_with_the_coupling_eV": 0.08, "valence_top_at": "Γ", "conduction_bottom_at": "near k = (0.39, 0.39, 0)", "valence_spin_splitting_meV": 0, "valence_spin_splitting_coefficient_α_eV_Å": 0.07, "conduction_spin_splitting_meV": 16}, "ground_state": {"method": "r²SCAN", "program": "dft", "energy_above_hull_meV_per_atom": 0, "magnetic_order": "none"}, "notes_on_the_results": {"notes": ["r²SCAN's gap with the coupling, 0.08 eV, is well under HSE06's with spin–orbit coupling, 0.35, which can make the spin splittings many times too large.", "Without the coupling, the valence edge at Γ has three levels within 113 meV. With it, the second pair of levels there lies 105 meV lower than the first, and the third 125 meV lower. The closest fit to one threefold level has a split-off energy of 27 meV. That doesn't count as a value, since unrelated levels can fit so small an energy by chance.", "Without the coupling, the conduction edge isn't a threefold level that lies clear of the other bands, so it gets no split-off energy.", "Spins at the valence edge: the band's two branches lie within 1 meV of each other. Near Γ they part by 2αk, with a linear coefficient α of 0.07 eV Å across [0 0 1] and next to nothing along it. The spins turn the opposite way to k as k goes round the point, in Dresselhaus's pattern. Their component along any one axis makes up at most 50% of their squared length, with each direction of k weighted by its splitting squared. Rashba's pattern makes up 0% of the spins' squared length, with the same weights.", "Spins at the conduction edge: the band's two branches lie 16 meV apart. The edge is a valley away from the k-points at which time reversal makes them meet, so it has no linear coefficient.", "The remaining notes are on the crystal's structure and ground state.", "In r²SCAN, a gap as narrow as this crystal's is often half the real one, or less."]}, "run_times": {"this_property": ["r²SCAN+SOC single point with band energies (5 atoms, 243 k-points, with a search for the band edges over many further k-points): 15 s on 16 vCPUs (AMD EPYC)."]}}